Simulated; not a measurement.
{"formula": "BaIrZn2", "space_group": "Cmcm", "property": "orbital make-up of the electronic states", "method": {"name": "r²SCAN, with Löwdin's projections of the states", "program": "our DFT code", "known_error": "In our tests on 61 crystals, our DFT code and VASP agreed within 0.05 eV on a centre and 1 point on a share nine times in ten, but another choice of orbitals often changes a share by 10 to 60% of itself, and typically moves a centre by 0.1 eV, or by 0.3 for an early metal's d and 0.7 for a metal's p."}, "notes": ["Our DFT code projects the states on free atoms' orbitals, made orthogonal by Löwdin's method, and our own script averages over energy, so counts and shares are approximate.", "A shell's centre is the mean energy of the middle 80% of its filled states, over all its element's atoms, and its marks are the means around their 10% and 90% points. Its count includes its share of the bonds, so a formally empty shell has one too.", "In our tests against measurement (in arXiv:1505.05245 and arXiv:2007.11150), r²SCAN put the d states of Zn and Cd 1.6 to 3.2 eV too high.", "Energies are from the Fermi level, and states are counted down to −12 eV, or −17 for Ba 5p and Zn 3d. A shell may have gaps between its marks, so its centre is a mean and needn't be a level. Weight in a distant band can pull a mark far out, and the centre too.", "Densities of states are of both spins, and are converged to about 5%, except beside narrow peaks and in dips. Those at the Fermi level are averaged over about 0.1 eV, so beside a steep edge they take in its tail.", "The rest of the states lies in shells that aren't named, such as most elements' outer s, or in no orbital, as between the atoms. Most metals' empty p shells aren't projected on, so their neighbours' counts and shares take in part of that weight.", "The empty d shell of Ba is projected on for the shares, and not for the counts.", "The d shell of Ba is wide enough to take in part of the neighbours' states, so its weight at the Fermi level can be too high.", "These states are calculated without spin–orbit coupling, which would split Ba 5p and Ir 5d."], "structure": {"cell": {"a": 4.243, "b": 11.573, "c": 7.505}, "sites": [["Ba", "4c", 0, 0.0503, 0.25], ["Ir", "4c", 0, 0.7821, 0.25], ["Zn", "8f", 0, 0.3093, 0.0645]], "relaxed_in": "r²SCAN", "starting_structure": "a calculated one from the Alexandria database"}, "values": {"filled_shells": {"Ba 5p": {"electrons_per_atom": 6.0, "centre_eV": -13.87, "lower_mark_eV": -14.2, "upper_mark_eV": -13.6}, "Ir 5d": {"electrons_per_atom": 8.7, "centre_eV": -2.19, "lower_mark_eV": -4.3, "upper_mark_eV": -1.1}, "Zn 3d": {"electrons_per_atom": 10.0, "centre_eV": -7.27, "lower_mark_eV": -7.6, "upper_mark_eV": -6.9}}, "states_at_the_fermi_level_per_eV_per_atom": 0.66, "mean_states_per_eV_per_atom_in_ranges_from_the_fermi_level": {"−1.5 to 0 eV": 0.45, "−0.3 to 0 eV": 0.58, "0 to 0.3 eV": 0.62, "0 to 1.5 eV": 0.56}, "shares_at_the_fermi_level_percent": {"Ba 5d": 35, "Ir 5d": 25, "Zn 3d": 1, "the rest": 38}, "states_at_the_fermi_level_per_eV_per_atom_of_its_element": {"Ba 5d": 0.92, "Ir 5d": 0.66, "Zn 3d": 0.017}}, "ground_state": {"method": "r²SCAN", "program": "our DFT code", "energy_above_hull_meV_per_atom": 51, "magnetic_order": "none"}, "notes_on_the_results": {"notes": ["Within 1.5 eV of the Fermi level the density of states, per eV and atom and averaged over about 0.1 eV, is highest (1.16) at the lower end of that range. Within 1.5 eV of the Fermi level it is lowest (0.30) at −1.05 eV."]}, "run_times": {"this_property": ["Our DFT code, r²SCAN single point with density of states, 2 runs (8 atoms, 405 k-points, 2,601-point k-mesh for the density of states): 28 to 33 s each on 16 vCPUs (AMD EPYC).", "Of these, the runs added for the analysis of the shells (methods run: r²SCAN) used 8.8 vCPU-minutes.", "Of these, the runs added for the analysis of the Fermi level (methods run: r²SCAN) used 7.5 vCPU-minutes.", "A calculation may also rest on runs that weren't added for it."]}}